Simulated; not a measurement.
{"property": "capture of carriers at a defect's level", "host": "Hf₀.₅Zr₀.₅O₂ in hafnia's polar orthorhombic form, with Hf and Zr in alternate (001) planes", "formula": "HfZrO4", "space_group": "Pc", "defect": "Au on a site of Hf", "symbol": "Au_Hf", "level": "(-2/-3)", "series": ["Capture at the levels of Au_Hf in Hf₀.₅Zr₀.₅O₂ in hafnia's polar orthorhombic form, with Hf and Zr in alternate (001) planes", "Capture at the (-2/-3) level of Au_Hf in Hf₀.₅Zr₀.₅O₂ in hafnia's polar orthorhombic form, with Hf and Zr in alternate (001) planes, alone and with a neighbouring defect", "Capture at the (-2/-3) level of defects on a site of Hf in Hf₀.₅Zr₀.₅O₂ in hafnia's polar orthorhombic form, with Hf and Zr in alternate (001) planes", "Capture at the (-2/-3) level of Au on a cation's site, in several hosts"], "method": "Every value is calculated by DFT, and not measured, in our plane-wave PAW DFT code. Each is under its method's name: the screened hybrid HSE06; DD-r²SCAN, which is r²SCAN with a share of 1/ε∞ = 0.205 of unscreened exact exchange; the middle-range hybrid HISS; or plain r²SCAN, whose gap is too narrow. The cell has 144 sites, on r²SCAN's lattice, with one mean-value k-point and smooth cutoffs centred on 510 eV (HSE06 and HISS) and 540 eV (DD-r²SCAN and r²SCAN). Each charge's start came from a search of many sites, shapes and spins in r²SCAN and HSE06. HSE06 relaxed those starts. To find two states that a downhill path joins, one charge's structure is then given the other charge and relaxed. Each method relaxed both states at those spins, and followed each along the line through the minima, with closed shells kept unpolarised. Lower electronic states were searched for at both minima's structures, and not at the other points. The points take a looser SCF tolerance than the default, which moved a test's energy by under 0.2 meV. Where the carrier leaves its orbital on the defect, the difference of the two curves is extended as a straight line. Levels have Kumagai and Oba's correction (Phys. Rev. B 89, 195205), and count from that method's own band edges. The ions beyond the cell are added, as a second vibration that a point charge displaces, to the relaxation energies, Huang–Rhys factors, light, barriers and cross-sections. Cross-sections follow Alkauskas, Yan and Van de Walle (Phys. Rev. B 90, 075202), on each method's anharmonic curves. All take HSE06's electron–phonon coupling with the bands within 26 meV of the edge, uncorrected for the cell's charge, and a point charge's Sommerfeld factor at HSE06's harmonic mean mass. That analysis is by our own code. There is no spin–orbit coupling, dispersion term, vibrational entropy or narrowing of the gap by vibrations.", "lab_check": {"result": "This kind missed most of the marks that were set before it was compared with measurements. Only its levels passed. The figures are HSE06's, mostly for Si, Ge and GaN, and no gate oxide or silicon nitride was checked.", "levels": "Passed in HSE06 and DD-r²SCAN, and missed in the other two. 55 of 57 were found, and missed by 0.13 eV on average (10% of the gap), and by up to 0.67. DD-r²SCAN's missed by 0.13, HISS's by 0.18 and r²SCAN's by 0.28. Differences within a host missed by 0.14 eV, which is 90% of their mean size, though those over 0.2 eV had the right sign in 93% of pairs. The only three in oxides (Ga₂O₃ and ZnO) were all about 0.4 eV too shallow (34 to 71% of their depth). HSE06's gaps of GaN and AlN are 8% too narrow, and the other hybrids' 5 to 16% too wide. Oxides' gaps may be further off.", "relaxation_energies": "Missed. 20 were too large by 0.17 eV on average (53% of the measured mean), as an offset and not a factor, and the other hybrids' were larger still. In GaN about 0.07 eV of that comes from how the measured ones are defined. Changes within a host were good to 28%, and those over 0.1 eV had the right sign in 96% of pairs. Ten phonon energies were 37% too low, largely as they leave out the ions beyond the cell.", "light": "Missed. All 16 energies were too low, by 0.45 eV on average (17%; DD-r²SCAN's missed by 12% and HISS's by 11%) and by up to 1.3 in ZnO, though changes over 0.2 eV within a host all had the right sign. Ten widths in GaN were within 11% on average, but their order was unreliable.", "cross_sections": "Missed badly. 30 of 44 got a value. The 16 that release under three times their relaxation energy were off by a median factor of 10, and by up to 10⁵. The other 14 were off by a median factor of about 6,000, and by up to 10¹⁰ or more, nearly all too low, as were all 7 at attractive centres.", "barriers": "Missed. The cross-sections' own had a value for only 11, which missed by 0.02 eV on average, or as much as their size. Of the 16 classical barriers on the curves, 8 were under 0.1 eV, and the rest were 0.12 to 2.3 eV. So a high barrier or a small cross-section here doesn't show that the real capture is slow."}, "known_error": "A random sample, of 69 levels of 25 defects, was repeated in HSE06 in a cell about twice as large, at one k-point. In gaps over 2 eV the levels moved by 0.3% of the gap on average, the relaxation energies by 1.5% of their mean and the barriers by 5% of theirs. In narrower gaps those were 1.3%, 7% and 27%, the last mostly in a few cases. Cross-sections typically moved under twofold, but at worst by over 10⁵ (in Ge). By the later, fuller set of those repeats, about one in nine distances between the minima, and one in seven Huang–Rhys factors, moved by 10% or more. Searching 26 crossings in all coordinates changed their barriers by about 20% of their mean, and lowered 5 by over 0.1 eV. In a small cell, VASP's HSE06 repeated 172 sums of the two relaxation energies to 0.3% of their mean in the wider gaps, and to 0.5% in the narrower. In one more it ended in another electronic state, and was 55% higher. A barrier that rests on an extended curve is rough. Searching 47 defects again, with three times the random moves, found a state that was over 0.1 eV lower at 5 of their 154 stable charges (3%), all in oxides.", "definitions": "Q is the mass-weighted distance along the straight line from the higher charge's minimum (x = 0) to the lower's (x = 1). A charge's relaxation energy is its energy at the other's structure above its own minimum. Its phonon energy is from the cell's curvature along Q about that minimum, and its Huang–Rhys factor counts the phonons in its relaxation. A barrier on the curves is the least classical energy at which the two states meet, with the carrier at its band's edge. Tunnelling or a crossing off the line can make a real activation energy far lower, and a repulsive centre's field adds to it. Marcus's is (released − λ)²/4λ, for the mean relaxation energy λ, where the two are within twofold. A capture is inverted if it releases more than the final charge's relaxation energy. Light's energies are vertical ones, between the level and that band's edge. They're given where they lie in the gap and both charges keep the carrier on the defect, and don't show that it glows. A width is at half height, for a Gaussian. It takes one vibration along the line for all those in the cell, and so is narrower than they would give wherever soft and stiff ones both take part. A cross-section is for direct capture by many phonons alone, into one final structure, and is the coefficient over √(3kT/m), with the density-of-states mass. It leaves out capture through excited or hydrogen-like states, other vibrations, Auger capture and light, so a real one can be far larger. The carrier is taken to be in its band, though many oxides trap holes by themselves. A host's atom between the sites, with an empty site beside it, has sometimes just swung aside by about 1 Å, with its bonds whole. A small v is a vacancy.", "notes_with_values_in_HSE06_unless_they_name_another_method": ["In this host HSE06 traps a hole with no defect, about 0.35 eV from its band's edge. So a defect binds one only by as much as its level is deeper than that.", "Some of these results are doubtful; see the notes after them."], "band_gap_eV": {"HSE06": 5.62, "DD-r²SCAN": 6.33, "HISS": 6.49, "r²SCAN": 4.47}, "level_above_valence_band_eV": {"HSE06": 3.3, "DD-r²SCAN": 3.74, "HISS": 4.05, "r²SCAN": 2.63}, "distance_between_the_minima_u½Å": {"HSE06": 12.26, "DD-r²SCAN": 12.18, "HISS": 12.15, "r²SCAN": 12.29}, "longest_move_of_an_atom_Å": {"HSE06": 0.81, "DD-r²SCAN": 0.8, "HISS": 0.8, "r²SCAN": 0.8}, "part_of_each_relaxation_energy_from_ions_beyond_the_cell_eV": 0.29, "states": [{"charge": -2, "net_spin_μB": 1, "structure_in_HSE06": "One Au lies on a 7-fold site of Hf, with 6 O at 2.08 to 2.66 Å. Of the host's other atoms, these have drawn together: O–Hf from 3.44 to 2.61 Å.", "relaxation_energy_eV": {"HSE06": 1.7, "DD-r²SCAN": 1.79, "HISS": 1.92, "r²SCAN": 1.58}, "phonon_energy_meV": {"HSE06": 17, "DD-r²SCAN": 17, "HISS": 17, "r²SCAN": 17}, "Huang_Rhys_factor": {"HSE06": 88.0, "DD-r²SCAN": 92.0, "HISS": 99.0, "r²SCAN": 81.0}}, {"charge": -3, "net_spin_μB": 0, "structure_in_HSE06": "One Au lies between the sites, with 3 O at 2.02 to 2.47 Å and 1 Zr at 2.85 Å. A 7-fold site of Hf is empty, 1.06 Å from the Au. Of the host's other atoms, these have drawn together: O–Hf from 3.44 to 2.88 Å and Zr–O from 3.23 to 2.51 Å.", "relaxation_energy_eV": {"HSE06": 1.43, "DD-r²SCAN": 1.45, "HISS": 1.52, "r²SCAN": 1.29}, "phonon_energy_meV": {"HSE06": 16, "DD-r²SCAN": 16, "HISS": 16, "r²SCAN": 17}, "Huang_Rhys_factor": {"HSE06": 74.0, "DD-r²SCAN": 74.0, "HISS": 79.0, "r²SCAN": 64.0}}], "electron_capture": {"reaction": "Au_Hf(-2) + e⁻ → Au_Hf(-3)", "centre": "repulsive", "energy_released_eV": {"HSE06": 2.32, "DD-r²SCAN": 2.59, "HISS": 2.44, "r²SCAN": 1.84}, "Marcus's_barrier_eV": {"HSE06": 0.09, "DD-r²SCAN": 0.15, "HISS": 0.08, "r²SCAN": 0.03}, "emitted_light_eV": {"HSE06": 0.88, "DD-r²SCAN": 1.15, "HISS": 0.92, "r²SCAN": 0.55}, "its_width_at_0_K_eV": {"HSE06": 0.39, "DD-r²SCAN": 0.39, "HISS": 0.39, "r²SCAN": 0.38}, "absorbed_light_that_frees_the_carrier_eV": {"HSE06": 4.01, "DD-r²SCAN": 4.38, "HISS": 4.37, "r²SCAN": 3.42}, "doubts_on_the_cross_section": "With the coupling at Au_Hf(-2) instead, HSE06 gives 8.4e-23 cm².", "direct_multiphonon_cross_section_at_300_K_cm²": {"HSE06": 2.1e-21, "DD-r²SCAN": 2.7e-23, "HISS": 1.4e-21, "r²SCAN": 1.8e-19}, "its_range_among_the_hybrids_in_decades": 1.9, "in_HSE06": {"coupling_eV_per_u½Å": 0.006, "coupling_taken_at": "Au_Hf(-3)", "Sommerfeld_factor_at_300_K": 0.0004, "coefficient_at_300_K_cm³_per_s": 1.9e-14, "cross_section_cm²": {"150 K": 9.9e-23, "450 K": 1.5e-20}, "its_activation_energy_near_300_K_eV": 0.12}}, "hole_capture": {"reaction": "Au_Hf(-3) + h⁺ → Au_Hf(-2)", "centre": "attractive", "energy_released_eV": {"HSE06": 3.3, "DD-r²SCAN": 3.74, "HISS": 4.05, "r²SCAN": 2.63}, "Marcus's_barrier_eV": {"HSE06": 0.48, "DD-r²SCAN": 0.69, "HISS": 0.79, "r²SCAN": 0.25}, "emitted_light_eV": {"HSE06": 1.61, "DD-r²SCAN": 1.95, "HISS": 2.13, "r²SCAN": 1.05}, "its_width_at_0_K_eV": {"HSE06": 0.39, "DD-r²SCAN": 0.39, "HISS": 0.4, "r²SCAN": 0.38}, "absorbed_light_that_frees_the_carrier_eV": {"HSE06": 4.74, "DD-r²SCAN": 5.18, "HISS": 5.57, "r²SCAN": 3.92}, "doubts_on_the_cross_section": "With the coupling at Au_Hf(-3) instead, HSE06 gives under 1e-24 cm². An attractive centre often captures much faster through its hydrogen-like states.", "direct_multiphonon_cross_section_at_300_K_cm²": {"HSE06": 4.3e-22, "DD-r²SCAN": "under 1e-24", "HISS": "under 1e-24", "r²SCAN": 1.3e-17}, "in_HSE06": {"coupling_eV_per_u½Å": 0.0066, "coupling_taken_at": "Au_Hf(-2)", "Sommerfeld_factor_at_300_K": 27.0, "coefficient_at_300_K_cm³_per_s": 3.2e-15, "cross_section_cm²": {"150 K": 1.8e-22, "450 K": 2e-21}, "its_activation_energy_near_300_K_eV": 0.07}}, "agreement_between_methods": {"the_level_lies": {"in the gap's upper half": "HSE06, DD-r²SCAN, HISS and r²SCAN"}, "the_lower_barrier_on_the_curves_is": {"the electron's": "HSE06, DD-r²SCAN, HISS and r²SCAN"}, "the_electron's_capture_is": {"inverted": "HSE06, DD-r²SCAN, HISS and r²SCAN"}, "the_hole's_capture_is": {"inverted": "HSE06, DD-r²SCAN, HISS and r²SCAN"}, "range_of_λ_among_the_hybrids_as_percent_of_its_mean": 10}, "atoms_in_HSE06": {"orbital_that_takes_the_carrier": "By Löwdin's projections at x = 0.43 and one k-point, which can make like atoms differ, it has 53% on Au1 (mostly d), 12% on O2 (mostly p), 10% on O1 (mostly p) and 6% on O3 (mostly p), and 1% on the half of the atoms that is furthest from the defect.", "bonds_and_near_distances_that_change_most_Å_from_-2_to_-3": ["O4–Au1 2.238 → 2.966", "Zr1–Au1 3.536 → 2.849", "Zr2–O1 3.190 → 2.511", "O5–Au1 2.562 → 2.050", "O3–Au1 2.222 → 2.635", "O2–Au1 2.157 → 2.473"], "columns": "atom | place at x = 0, in Å from the defect's middle | move to x = 1, in Å | moments at x = 0 and 1, in μB | Bader charges likewise", "nearest_atoms": ["Au1 | 0.00 0.00 0.00 | -0.19 -0.75 0.24 | 0.56 0.00 | 0.98 0.47", "O1 | -1.02 -1.56 -0.93 | -0.28 0.25 -0.41 | 0.10 0.00 | -1.24 -1.25", "O2 | 1.72 -0.86 -0.98 | 0.14 -0.05 -0.15 | 0.11 0.00 | -1.26 -1.30", "O3 | -1.53 1.18 1.09 | -0.08 0.08 0.08 | 0.08 0.00 | -1.28 -1.32", "O4 | 1.19 1.53 1.12 | 0.06 0.12 0.08 | 0.09 0.00 | -1.30 -1.34", "O5 | 0.40 -0.70 2.43 | 0.01 0.01 -0.23 | 0.00 0.00 | -1.31 -1.23", "O6 | 1.21 1.78 -1.57 | -0.03 -0.04 0.03 | 0.00 0.00 | -1.35 -1.35", "O7 | -1.82 1.36 -1.55 | 0.01 0.05 0.02 | 0.00 0.00 | -1.33 -1.32", "O8 | -2.19 -1.52 1.70 | -0.13 -0.05 0.12 | 0.00 0.00 | -1.37 -1.37", "Zr1 | -0.45 -2.48 2.48 | -0.01 -0.03 -0.01 | 0.00 0.00 | 2.71 2.68", "Zr2 | -3.04 0.20 -2.67 | 0.10 -0.07 0.08 | 0.00 0.00 | 2.73 2.74"]}, "curves_in_HSE06": {"columns": "x | Q in u½Å | the cell's energy in eV above its own minimum, of Au_Hf(-2) | of Au_Hf(-3). Brackets mark a point that the curve leaves out, as one charge's electrons are changing their state there or before it, and a dash one that wasn't obtained.", "points": ["-0.64 | -7.80 | 2.588 | 4.355", "-0.47 | -5.82 | 1.405 | 3.108", "-0.32 | -3.94 | 0.618 | 2.216", "-0.18 | -2.22 | 0.185 | 1.630", "0.00 | 0.00 | 0.000 | 1.146", "0.14 | 1.75 | 0.093 | 0.921", "0.29 | 3.50 | 0.323 | 0.772", "0.43 | 5.25 | 0.606 | 0.640", "0.57 | 7.00 | 0.856 | 0.475", "0.71 | 8.76 | 1.032 | 0.272", "0.86 | 10.51 | 1.182 | 0.084", "1.00 | 12.26 | 1.410 | 0.000", "1.19 | 14.62 | 2.001 | 0.212", "1.32 | 16.16 | 2.621 | 0.619", "1.47 | 17.96 | 3.628 | 1.410", "1.62 | 19.84 | 5.006 | 2.601"]}, "host_crystal": {"primitive_cell_Å": ["0.0000 5.0511 0.0000", "-0.0077 0.0000 5.0781", "5.2654 0.0000 -0.0080"], "supercell_matrix": [[-2, 1, -1], [1, -2, -1], [-1, -2, 1]], "nearest_image_Å": 12.5, "means_over_directions_in_r²SCAN": {"optical_permittivity": 4.88, "static_permittivity": 23.6, "mean_longitudinal_optical_phonon_meV": 83}, "masses_of_one_band_and_valley_in_HSE06": {"electron": {"density_of_states": 1.8, "harmonic_mean": 1.8}, "hole": {"density_of_states": 2.5, "harmonic_mean": 1.7}}}, "notes_on_the_results": {"notes_with_values_in_HSE06_unless_they_name_another_method": ["In Au_Hf(-3), Au has left its site.", "In HSE06, DD-r²SCAN, HISS and r²SCAN an atom moves by over 0.6 Å, so one straight vibration describes the change only roughly."]}, "run_times": ["HSE06 relaxation and search for lower electronic states in our DFT code, 3 runs (144 atoms): 27 to 36 s each on one H100.", "HSE06 in our DFT code: both charges' relaxations, the points of both curves, and the searches for lower electronic states (144 atoms): 249 s on one H100.", "HSE06 relaxation of the perfect supercell, and band edges in the primitive cell, in our DFT code (144 atoms): 24 s on one H200.", "HSE06 electron–phonon couplings with the band edges in our DFT code (144 atoms): 149 s on one H100.", "DD-r²SCAN in our DFT code: both charges' relaxations, the points of both curves, and the searches for lower electronic states (144 atoms): 289 s on one H100.", "DD-r²SCAN relaxation of the perfect supercell, and band edges in the primitive cell, in our DFT code (144 atoms): 24 s on one H200.", "HISS in our DFT code: both charges' relaxations, the points of both curves, and the searches for lower electronic states (144 atoms): 310 s on one H100.", "HISS relaxation of the perfect supercell, and band edges in the primitive cell, in our DFT code (144 atoms): 34 s on one H200.", "r²SCAN in our DFT code: both charges' relaxations, the points of both curves, and the searches for lower electronic states (144 atoms): 1,139 s on 32 vCPUs (AMD EPYC 9755).", "r²SCAN relaxation of the perfect supercell, and band edges in the primitive cell, in our DFT code (144 atoms): 17 s on 32 vCPUs (AMD EPYC)."]}